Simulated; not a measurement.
{"formula": "LiBaPd2Ge2", "space_group": "P-3m1", "property": "electric field gradients and quadrupole couplings", "method": {"name": "r²SCAN", "program": "our DFT code", "known_error": "In our tests on 74 crystals, 83 quadrupole couplings of various elements lay typically 10% from the measured ones, and within 25% four times in five, though small ones can be far off."}, "notes": ["The gradients are for atoms at rest. Vzz is the tensor's principal value of largest size. A coupling is the size of eQVzz/h, for the isotope's tabulated quadrupole moment Q (Stone, IAEA, INDC(NDS)-0833, 2021).", "The gradient at Pd is what is left of large parts that cancel. In our repeats of gradients over 0.3 × 10²¹ V/m² that passed our other checks, our DFT code's and VASP's sizes differed by over a quarter at 3 of 36 sites of Pd and 12 of 55 of Pt."], "caution": "Some of these results are doubtful; see the notes after them.", "values": {"sites": {"Li": {"Vzz_1e21_V_per_m2": 0.15, "asymmetry": 0.0, "Vzz_axis": "along c", "isotope": "7Li", "quadrupole_coupling_size_MHz": 0.146, "highest_NQR_line_MHz": 0.073}, "Ba": {"Vzz_1e21_V_per_m2": -5.04, "asymmetry": 0.0, "isotope": "137Ba", "quadrupole_coupling_size_MHz": 28.8, "highest_NQR_line_MHz": 14.4}, "Pd": {"Vzz_1e21_V_per_m2": 2.64, "asymmetry": 0.0, "isotope": "105Pd", "quadrupole_coupling_size_MHz": 42.2, "highest_NQR_line_MHz": 12.7}, "Ge": {"Vzz_1e21_V_per_m2": -2.83, "asymmetry": 0.0, "isotope": "73Ge", "quadrupole_coupling_size_MHz": 13.4, "highest_NQR_line_MHz": 2.23}}}, "structure": {"cell": {"a": 4.333, "c": 7.644}, "sites": [["Li", "1a", 0, 0, 0], ["Ba", "1b", 0, 0, 0.5], ["Pd", "2d", "1/3", "2/3", 0.1256], ["Ge", "2d", "1/3", "2/3", 0.8027]], "relaxed_in": "r²SCAN", "starting_structure": "a guess, made by putting other elements into another crystal's structure, and relaxing or resizing it with learned potentials"}, "ground_state": {"method": "r²SCAN", "program": "our DFT code", "energy_above_hull_meV_per_atom": 0, "magnetic_order": "none"}, "notes_on_the_results": {"notes": ["At Ba, Pd and Ge, a coarser mesh of k-points may change the gradient by up to a quarter, or by 0.04 × 10²¹ V/m² where it is small."]}, "run_times": {"this_property": ["Our DFT code, r²SCAN single point with electric field gradients (6 atoms, 3,600 k-points): 22 s on 16 vCPUs (Intel Xeon).", "Our DFT code, r²SCAN single point with electric field gradients (6 atoms, 1,944 k-points): 52 s on 4 vCPUs (Intel Xeon).", "Together these used 9.3 vCPU-minutes."]}}